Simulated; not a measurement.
{"formula": "PdAu2", "space_group": "I4/mmm", "property": "relaxed structure and formation energy", "method": {"name": "r²SCAN", "program": "dft", "known_error": "On alloys and other crystals with few anions or none in our tests, it missed measured formation enthalpies by 0.05 eV per atom and volumes by 1.5% on average. Its competing phases and elements may have used any of our builds. Put on one zero, their energies agreed within 0.13 meV per atom in nine of ten, but about one magnetic run in fifty ended in another state."}, "notes": ["The values with spin–orbit coupling rest on a further run, with no atom moved. All the others leave it out.", "The hull is built from a list of measured and predicted phases of these elements, in the same method. Most of those were relaxed by a learned potential and then loosely by DFT, which in a few left the potential's cell as it was.", "In our tests the cohesive energies of 22 transition metals missed by 0.4 eV per atom on average, and a compound carries its elements' errors in proportion.", "The states at the Fermi level are averaged over about 0.1 eV.", "The formation energy is relative to fcc Pd (ferromagnetic in r²SCAN, unlike the real metal; the moments lower that metal by about 10 meV per Pd atom) and fcc Au."], "structure": {"cell": {"a": 2.908, "c": 11.79}, "sites": [["Pd", "2a", 0, 0, 0], ["Au", "4e", 0, 0, 0.3372]], "relaxed_in": "r²SCAN", "before_relaxation": {"source": "a calculated one from the Open Quantum Materials Database", "space_group": "I4/mmm", "cell": {"a": 3.033, "c": 11.155}, "sites": [["Pd", "2a", 0, 0, 0], ["Au", "4e", 0, 0, 0.3367]]}}, "values": {"formation_energy_eV_per_atom": -0.087, "energy_above_hull_meV_per_atom": 18, "cohesive_energy_eV_per_atom": 3.74, "band_gap_eV": 0.0, "states_at_fermi_level_per_eV_per_atom": 0.37, "unenhanced_sommerfeld_coefficient_mJ_per_K2_per_mol_of_atoms": 0.88, "density_g_per_cm3": 16.67, "volume_Å3_per_atom": 16.61, "magnetic_order": "none", "formation_energy_with_spin_orbit_eV_per_atom": -0.093, "band_gap_with_spin_orbit_eV": 0.0, "states_at_fermi_level_with_spin_orbit_per_eV_per_atom": 0.37, "dimensions_of_bonding": 3, "is_polar": false, "nearest_neighbours_Å": {"Pd–Au": 2.81}, "neighbours": {"Pd": "8 Au at 2.81 Å and 4 Pd at 2.91 Å [cuboctahedron]", "Au": "4 Pd at 2.81 Å and 8 Au at 2.91 Å [cuboctahedron]"}, "lowest_mixture_of_other_formulas": [{"formula": "Pd4Au7", "space_group": "P-1", "share_of_atoms": 0.667, "formation_energy_eV_per_atom": -0.107, "structure_is_by_analogy": true}, {"formula": "Pd3Au8", "space_group": "C2/m", "share_of_atoms": 0.333, "formation_energy_eV_per_atom": -0.099, "structure_is_from": "Alexandria"}], "energy_above_that_mixture_meV_per_atom": 18}, "notes_on_the_results": {"notes": ["DFT reaches this structure both by itself and after a learned potential has taken the relaxation's first steps. No distortion of lower symmetry was looked for, except any that an order of spins or orbitals brings, so the crystal may be unstable against one.", "Another structure of this formula, one from Alexandria in space group C2/m, lies 11 meV per atom below the crystal. That structure has a formation energy of −0.098 eV per atom and 16.6 Å³ per atom, and is listed with 6 atoms in its primitive cell. On its own mesh of k-points, that structure's gap is zero in r²SCAN.", "No lower state came from starting with parallel spins."]}, "run_times": {"relaxation_and_ground_state": ["The learned potential PET-MAD, first guess at the structure, which DFT may not use (3 atoms): 12 s on 4 vCPUs (AMD EPYC).", "r²SCAN single point, 5 runs (3 atoms): from 4 s (576 k-points, light settings) to 8 s (576 k-points, spin-polarised, light settings) on 4 vCPUs (AMD EPYC), summing to 30 s.", "r²SCAN relaxation, 3 runs (3 atoms): from 7 s (400 k-points, 5 steps) to 13 s (800 k-points, 8 steps) on 4 vCPUs (AMD EPYC), summing to 32 s.", "r²SCAN relaxation (3 atoms, 4,096 k-points, 8 steps): 13 s on 16 vCPUs (AMD EPYC).", "r²SCAN single point with band energies (3 atoms, 1,125 k-points, bands at 351 k-points): 10 s on 4 vCPUs (AMD EPYC).", "r²SCAN single point with density of states (3 atoms, 3,087 k-points): 14 s on 4 vCPUs (AMD EPYC).", "r²SCAN+SOC single point with density of states (3 atoms, 3,087 k-points): 15 s on 16 vCPUs (AMD EPYC).", "Together these used 14 vCPU-minutes."]}}